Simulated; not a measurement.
{"formula": "CePt2Sn", "space_group": "P6_3/mmc", "property": "electric field gradients and quadrupole couplings", "method": {"name": "r²SCAN", "program": "dft", "known_error": "In our tests on 74 crystals, none a known magnet or with a U, 83 quadrupole couplings lay typically 10% from the measured ones, but small ones can be far off, and in four salts with nearly degenerate d orbitals Fe's Mössbauer splittings were mostly 1.6 to 3 times too large."}, "notes": ["Spin–orbit coupling is left out, which can move the gradients at and beside Ce, Pt and Sn. In our tests it moved some heavy elements' by next to nothing, and Bi's in Bi₂Se₃ by over half.", "The gradients are those of the magnetic state, whose order, uneven filling of the orbitals or slight distortion can give a site a gradient or an asymmetry that the structure's symmetry forbids.", "The remaining notes are on the crystal's structure and ground state.", "r²SCAN leaves the 4f electron of trivalent Ce at the Fermi level, which can make an insulator a metal. A partly filled 4f shell has several states in r²SCAN, and a calculation can end in one that is up to 0.1 eV per atom above the lowest.", "r²SCAN can give a metal moments that are too large, or that the real one lacks, and can choose the wrong order."], "caution": "Some of these results are doubtful; see the notes after them.", "structure": {"cell": {"a": 4.588, "c": 9.316}, "sites": [["Ce", "2c", "1/3", "2/3", 0.25], ["Pt", "4f", "1/3", "2/3", 0.5863], ["Sn", "2a", 0, 0, 0]], "relaxed_in": "r²SCAN", "starting_structure": "a calculated one from the Alexandria database"}, "values": {"sites": null}, "ground_state": {"method": "r²SCAN", "program": "dft", "energy_above_hull_meV_per_atom": 11, "magnetic_order": "antiferromagnetic", "kind_of_order_is_decided_in_this_method": false}, "notes_on_the_results": {"notes": ["The gradients are for atoms at rest. Vzz is the tensor's principal value of largest size, in 10²¹ V/m², and η its asymmetry. None is given as a value, since a gradient at Pt didn't settle.", "The gradient at Pt didn't settle, since its Vzz of about +0.58 changes by 0.42 on a coarser mesh of k-points.", "Vzz at other sites: Ce −7.20, Sn +13.3. Vzz at Ce is unsure, since the f shell may be partly filled, and this calculation can't be relied on for which of its orbitals are filled.", "At another element's site that isn't called unsure, a coarser mesh of k-points may change the gradient by up to a quarter, or by 0.04 × 10²¹ V/m² where it is small.", "The remaining notes are on the crystal's structure and ground state.", "The magnetic order is undecided, since the lowest states are too close to rank with confidence."]}, "run_times": {"this_property": ["r²SCAN single point with electric field gradients, 2 runs (16 atoms, spin-polarised, 800 eV cutoff): 3.2 min (784 k-points) and 4.8 min (288 k-points) on 16 vCPUs (AMD EPYC)."]}}